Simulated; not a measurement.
{"formula": "C17H17O5P", "space_group": "P2_1", "property": "point defect", "of": {"defect": "N on O's site", "site": ["O", "2a", -0.0053, 0.2998, 0.8603]}, "method": {"name": "r²SCAN+rVV10 supercell at one k-point, searched from several starting structures in PBEsol, corrected for its size, and set against HSE06's band edges", "program": "VASP 6.6.1, with our DFT code for the band edges and the permittivity, and pydefect 0.10.1 for the correction", "known_error": "Twenty-four acceptors' levels were 0.26 eV from measured ones on average, and mostly too deep; formation energies were 0.5 eV off for Schottky and Frenkel pairs, nearly all in halides, and a like calculation of neutral oxygen vacancies was 0.8 eV off."}, "notes": ["Charges from +1 to −1 were calculated, in a supercell of 160 atoms whose images lie 12.7 Å apart. There, at one mean-value k-point, away from Γ, VASP relaxed eleven defect structures with PBEsol, and then, with r²SCAN+rVV10, the best at each charge that the defect held. A relaxation stops, often at its first step in the second functional, once it is predicted to gain under 4 meV more in the first or 8 meV in the second, and that gain is counted. One that runs out of steps may have up to 50 meV left. The size correction (after Kumagai and Oba) uses a static permittivity of 3.1 to 4.1 by axis. Of three sites it is on the one that is lowest at a charge of −1, by 0.32 and 1.39 eV in PBEsol. Its other charges were started only there, and on another site its levels may differ. Of the five sites that O has, only three were calculated.", "Only the nearest neighbours are listed, so longer bonds may be left out.", "The remaining notes are on the crystal's structure and ground state.", "In a crystal of molecules, the gap in r²SCAN+rVV10 was typically 35 to 45% narrower than by G₀W₀ in our tests."], "caution": "Some of these results are doubtful; see the notes after them.", "values": {"stable_charges": null, "transition_levels": null, "formation_energy_with_fermi_level_at_valence_band_top_eV": null, "formation_energy_with_fermi_level_in_mid_gap_eV": null}, "structure": {"cell": {"a": 10.508, "b": 7.091, "c": 10.513, "beta": 104.83}, "sites": [["C", "2a", -0.0013, 0, 0.1122], ["C", "2a", 0.0893, 0.4295, 0.2957], ["C", "2a", 0.2426, 0.234, 0.8383], ["C", "2a", 0.2674, 0.0178, 0.4404], ["C", "2a", 0.2665, 0.0518, 0.5701], ["C", "2a", 0.2988, 0.7681, 0.0264], ["C", "2a", 0.3022, 0.2576, 0.9821], ["C", "2a", 0.322, 0.7712, 0.902], ["C", "2a", 0.3322, 0.1409, 0.375], ["C", "2a", 0.3343, 0.2075, 0.6367], ["C", "2a", 0.3419, 0.2371, 0.7754], ["C", "2a", 0.3977, 0.2979, 0.4401], ["C", "2a", 0.4007, 0.3296, 0.5709], ["C", "2a", 0.4026, 0.7598, 0.1407], ["C", "2a", 0.4471, 0.2674, 0.9987], ["C", "2a", 0.4514, 0.7712, 0.8886], ["C", "2a", 0.4701, 0.2602, 0.8736], ["H", "2a", 0.0604, 0.5194, 0.9882], ["H", "2a", 0.0443, 0.5762, 0.8186], ["H", "2a", 0.0723, 0.709, 0.5241], ["H", "2a", 0.0752, 0.2955, 0.3402], ["H", "2a", 0.0983, 0.0504, 0.1208], ["H", "2a", 0.1012, 0.5277, 0.6061], ["H", "2a", 0.1402, 0.5265, 0.3726], ["H", "2a", 0.1441, 0.4105, 0.2217], ["H", "2a", 0.1984, 0.7693, 0.0355], ["H", "2a", 0.2155, 0.8958, 0.3904], ["H", "2a", 0.2169, 0.9543, 0.6207], ["H", "2a", 0.2403, 0.7717, 0.8148], ["H", "2a", 0.3296, 0.1178, 0.2725], ["H", "2a", 0.3825, 0.7506, 0.2366], ["H", "2a", 0.4468, 0.3962, 0.3893], ["H", "2a", 0.4506, 0.4524, 0.6213], ["H", "2a", 0.4706, 0.7724, 0.792], ["P", "2a", 0.0723, 0.2145, 0.7632], ["O", "2a", -0.0053, 0.2998, 0.8603], ["O", "2a", 0.0335, 0.2998, 0.6299], ["O", "2a", 0.0416, -0.0014, 0.7686], ["O", "2a", 0.1329, 0.656, 0.6017], ["O", "2a", 0.2458, 0.2683, 0.0695]], "relaxed_in": "r²SCAN+rVV10", "starting_structure": "a measured one from the Crystallography Open Database"}, "ground_state": {"method": "r²SCAN+rVV10", "program": "our DFT code", "energy_above_hull_meV_per_atom": 202, "magnetic_order": "none"}, "notes_on_the_results": {"notes": ["The band edges are HSE06's, by our DFT code, 2.9 eV apart. Aligned by the mean electrostatic potential, HSE06's valence-band top lies 0.36 eV below r²SCAN+rVV10's, and its conduction-band bottom 0.38 eV above r²SCAN+rVV10's, whose gap is 2.12 eV with the supercell's settings. Unless it is said below, a deep level stays put while those edges move, so its depth changes by that edge's shift.", "The defect's levels aren't settled, since at a charge of +1 a run didn't finish or didn't settle.", "The study goes on without counting those runs of the defect, so none of the numbers below is settled. As the Fermi level rises through the gap, the defect's charge goes from 0 to −1. (0/−1) lies 2.37 eV above the valence-band top and 0.48 eV below the conduction-band bottom. A missing state could only deepen the acceptor level.", "At a charge of −1, it has 1 C at 1.45 Å and 1 P at 1.56 Å, where O had 1 C at 1.45 Å and 1 P at 1.58 Å. At a charge of 0, with one unpaired electron and 73% of the atoms' spin on one N, it has 1 C at 1.43 Å and 1 P at 1.67 Å, where O had 1 C at 1.45 Å and 1 P at 1.58 Å, and lies 0.3 Å off the site.", "Formation energy, not settled: 2.59 eV with the Fermi level in mid-gap (2.59 eV at the valence-band top and 2.11 eV at the conduction-band bottom), with chemical potentials, counted from the elements at 0 K, of −1.38 eV for N and −2.56 eV for O, in equilibrium with elemental C, solid CH₄ from the Materials Project, solid (H₃PO₄)₂·H₂O from the Materials Project and solid NH₄(H₃PO₄)(H₂PO₄) from the Materials Project. By these energies the crystal can't form from H₂ and O₂ at 1000 K and 1 bar (−0.71 eV for H and −1.10 eV for O), so, of the growths that its competing phases allow, the one that needs the least of those gases is taken, whether or not it is the best. These energies put the crystal 202 meV per atom above its competing phases of other formulas, so it is taken as level with them, which narrows the chemical potentials' range or fixes them.", "At a charge of −1 the defect can capture a hole from the valence-band top, which frees 2.37 eV. Its luminescence isn't settled, since its levels aren't, so these numbers are only for information. The atoms then move, by 3.1 amu^½ Å in mass-weighted distance, and give 0.75 eV to phonons, so the emission peaks at 1.62 eV. Of that relaxation, 0.12 eV is the correction for the cell's size, mostly for the ions' polarisation beyond it. The motion and its forces are only those within the cell. By the forces that set off that motion, the phonons' mean energy is 110 meV, and so the Huang–Rhys factor is 6.8. That makes the band 0.68 eV wide at half its height in the cold, and 0.69 eV at 300 K. The two states' parabolas cross 0.88 eV up, which is the classical barrier to capture without light. Any error in HSE06's gap passes into these energies.", "At a charge of +1 at least one starting structure didn't settle, or rearranged the whole cell, and is left out.", "The remaining notes are on the crystal's structure and ground state.", "Its volume ends 8% smaller than in the measured structure from which it began. The calculation leaves out thermal and zero-point expansion."]}, "run_times": {"this_property": ["Our DFT code, r²SCAN single point, 2 runs (80 atoms): 11 s (18 k-points) and 44 s (54 k-points) on 16 vCPUs.", "Our DFT code, r²SCAN single point with band energies, 3 runs (80 atoms): from 24 s (24 k-points, bands at 4 k-points) to 85 s (18 k-points, bands at 31 k-points) on 16 vCPUs (Intel Xeon), summing to 2.9 min.", "Our DFT code, HSE06 single point with band energies (80 atoms, 18 k-points, bands at 3 k-points): 5.3 min on 32 vCPUs (Intel Xeon).", "Our DFT code, r²SCAN DFPT Γ-point phonons, permittivity and Born charges with their ground state (80 atoms, 24 k-points, further k-points of its own for the field's response): 15 min on 16 vCPUs (Intel Xeon).", "pydefect, finite-size charge corrections, 11 runs: 1 to 2 s each on 4 vCPUs (AMD EPYC), summing to 14 s.", "Its runs, timed or not, include those on the perfect crystal, and any on an element, but not those behind its hull of competing phases."]}}